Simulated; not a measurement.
{"material": "amorphous SiO₂/largely crystalline HfO₂ with an oxide layer of 75% Zr and 25% Na", "family": "dipole layers between amorphous silica and largely crystalline hafnia", "design": {"dopant": "Zr", "codopant": "Na", "share": 25}, "added_cations_1e14_per_cm2": {"Na": 1.81, "Zr": 5.44}, "method": "Learned potentials made this structure. NEP89 quenched the two films, and PET-MAD relaxed them, and then, with every mass set to 25 u, melted the middle of the stack at 5000 K, held it at 3200 K for 4.5 ps, cooled it to 1400 K in 9 ps and then to 100 K, and relaxed it. r²SCAN at 500 eV (PAW, Γ point, dipole correction) then relaxed it for up to 12 steps, towards 0.12 eV/Å. Atoms tagged 0 stayed where the potentials put them, and those tagged 2 moved as one body. The undoped stacks' and crystalline oxides' values were calculated beforehand in the DFT code, with the same PAW files. A threshold shift is the vacuum step of a blank, which is the same stack with a layer of HfO₂, less this stack's.", "check_against_measurements": "This method missed its check: for six elements, differences between mean shifts were 0.32 V off, where 0.25 was allowed and predicting no change gives 0.44. That supports a large change's direction, and not its size. The other quantities are unchecked. No measured shift was compared for Na. No measured shift was compared for Zr.", "limits": "There is no silicon channel, gate metal or fixed charge, and the layer was put at the interface by hand. The potentials have no explicit long-range electrostatics. PET-MAD's energies favour large dipoles more than r²SCAN's do, so it probably exaggerates differences between layers. The slab's free faces can set its gap. The melt's height is fixed by an assumed volume for each oxide, which the added thickness mostly repeats.", "note": "This is one small glass. Its step scatters from glass to glass by 0.6 to 1.2 V, depending on the layer, so only the mean of many is a prediction. A state's shares are as the DFT code divides it among the atoms, and another division would give other shares.", "zero_of_the_shifts": "The blank only adds HfO₂ to HfO₂, which should shift nothing, yet its vacuum step lies 0.26 ± 0.05 V from that of the stack with no layer, for an unknown cause. So the zero of these shifts is unsure by about that much, and those from the blank were mostly more negative than the measured ones.", "threshold_shift_of_all_cells_V": {"mean": -0.462, "standard_error": 0.076, "cells": 128, "mean_from_the_stack_with_no_layer": -0.198}, "r2SCAN": {"vacuum_step_hafnia_less_silica_eV": -0.813, "slab_gap_eV": 3.874, "highest_filled_state_shares": {"O": 0.94, "Si": 0.0, "Hf": 0.06, "Zr": 0.0, "Na": 0.0}, "lowest_empty_state_shares": {"O": 0.33, "Si": 0.01, "Hf": 0.07, "Zr": 0.59, "Na": 0.0}, "threshold_shift_V": -1.011, "largest_force_left_eV_per_angstrom": 0.113, "dopants": {"Na": {"effective_coordination_number": 3.89, "oxygen_bond_angstrom": 2.468, "share_of_its_oxygens_on_Si": 0.43, "share_of_its_oxygens_on_Hf": 0.57}, "Zr": {"effective_coordination_number": 5.28, "oxygen_bond_angstrom": 2.101, "share_of_its_oxygens_on_Si": 0.29, "share_of_its_oxygens_on_Hf": 0.54}}, "Si_O_Si_bridges": 45, "oxygens_on_one_Si": 6, "O_O_bonds": 0}, "structure_from_the_learned_potentials": {"cell_angstrom": [10.5, 10.5, 29.0], "elements": "O Si O O O O O O Si Si O O O Si O O O Si O O Si O O O Si Si O Si Si Si Si O O O O O O Si Si O Si O Si O O O O O Si Si O O O Si O O O Si O O Si O Si O O Si Si O O O O O Hf O O O Hf O O O O O O O O O Hf O Hf O O O O O O O Hf O O O O O Hf O Hf O O O Hf O Hf Hf Hf O O O Hf O Hf Hf O O O Hf Hf O Hf O Hf O O Hf O O O Hf O Hf Hf Hf O Hf O O O Zr Na O O Zr O O O Zr Zr O Na O O Zr O O Zr O O", "tags": "110000110001111101010001101100011000100010010101110001001001010101101000212111222211222212122122111221111212222212121111211221222122111112122111111111111111111111111", "positions_angstrom": [[0.259, 4.445, 12.0], [0.857, 1.129, 9.487], [7.84, 9.416, 5.832], [8.157, 5.403, 7.621], [1.144, 0.239, 6.078], [3.814, 4.537, 5.819], [6.452, 8.915, 10.523], [6.709, 0.934, 9.898], [5.002, 1.686, 6.354], [2.759, 5.348, 6.781], [5.724, 2.92, 5.608], [3.87, 1.114, 12.216], [4.318, 10.32, 9.876], [3.307, 0.012, 11.141], [2.62, 1.496, 15.392], [6.743, 6.685, 11.742], [7.448, 3.324, 9.129], [9.356, 5.09, 11.566], [1.737, 1.59, 8.2], [6.228, 0.728, 14.449], [8.158, 5.497, 5.993], [0.932, 2.723, 5.88], [3.029, 6.828, 6.2], [9.24, 5.003, 9.97], [9.694, 8.188, 11.999], [9.995, 9.21, 8.884], [9.928, 8.676, 10.442], [1.347, 3.294, 11.649], [6.322, 9.556, 6.398], [4.019, 7.942, 6.816], [8.679, 4.283, 8.671], [4.887, 5.525, 10.231], [9.49, 6.602, 11.997], [1.177, 5.092, 6.68], [6.14, 9.698, 8.015], [0.122, 8.522, 5.835], [0.265, 8.428, 13.19], [4.744, 5.787, 8.678], [5.435, 4.437, 6.062], [9.903, 0.354, 8.933], [6.665, 5.361, 12.667], [5.652, 0.36, 5.737], [0.051, 3.935, 6.458], [5.254, 4.483, 12.406], [9.838, 3.474, 7.853], [5.056, 2.941, 10.229], [8.956, 8.503, 7.871], [1.822, 0.236, 10.477], [3.999, 8.755, 13.367], [6.191, 2.322, 9.254], [4.578, 7.365, 8.252], [5.369, 8.294, 5.984], [9.338, 4.465, 5.504], [6.74, 8.288, 11.966], [8.583, 6.984, 5.593], [2.973, 9.179, 6.725], [0.646, 2.45, 10.436], [1.333, 9.26, 6.682], [5.412, 1.902, 7.899], [2.827, 3.963, 11.28], [9.041, 8.372, 6.249], [3.255, 9.099, 11.968], [1.845, 1.586, 6.581], [5.61, 8.627, 13.085], [5.596, 4.886, 7.625], [4.415, 4.169, 11.021], [5.887, 10.07, 9.56], [3.397, 1.702, 6.171], [3.388, 7.374, 13.978], [3.217, 5.222, 8.364], [0.969, 8.95, 8.239], [6.674, 5.241, 5.364], [6.491, 7.742, 23.21], [3.415, 4.14, 17.97], [10.447, 6.004, 23.583], [7.306, 9.446, 17.96], [7.882, 7.919, 19.522], [3.387, 2.485, 20.0], [2.389, 9.5, 23.63], [5.194, 9.491, 23.58], [2.708, 4.245, 21.806], [10.488, 4.256, 21.62], [1.454, 7.012, 17.204], [0.853, 2.368, 19.327], [2.39, 5.994, 23.624], [7.964, 0.746, 21.819], [6.49, 0.743, 23.206], [7.636, 9.496, 23.636], [10.287, 5.886, 17.505], [10.494, 0.747, 21.623], [9.277, 7.674, 17.978], [10.44, 2.507, 23.574], [2.713, 0.745, 21.815], [1.24, 9.123, 15.68], [5.244, 7.737, 21.622], [7.966, 7.75, 21.826], [5.162, 9.159, 18.765], [3.856, 3.489, 14.437], [9.071, 9.66, 19.851], [5.237, 4.242, 21.614], [2.384, 2.499, 23.625], [4.895, 9.782, 16.806], [7.568, 0.566, 19.639], [3.646, 9.703, 20.0], [7.718, 4.246, 19.516], [10.496, 7.761, 21.63], [8.902, 4.231, 17.926], [7.96, 4.251, 21.813], [3.828, 5.994, 22.097], [7.631, 2.496, 23.625], [9.078, 6.0, 22.11], [1.24, 4.248, 23.203], [9.488, 9.721, 17.447], [5.243, 0.738, 21.619], [6.162, 7.154, 18.777], [5.193, 5.987, 23.575], [4.661, 5.849, 18.283], [0.509, 0.581, 17.312], [1.99, 7.53, 19.151], [4.568, 2.458, 18.192], [5.189, 2.495, 23.572], [6.569, 9.382, 20.279], [1.207, 9.356, 19.138], [1.246, 7.75, 23.213], [1.24, 0.749, 23.208], [5.916, 4.133, 18.701], [3.829, 9.495, 22.102], [7.636, 5.993, 23.634], [9.073, 2.5, 22.1], [9.992, 6.41, 15.534], [10.446, 9.508, 23.594], [3.824, 2.496, 22.096], [5.831, 0.95, 18.73], [6.354, 5.799, 14.176], [8.549, 9.853, 15.744], [10.18, 2.454, 17.524], [3.742, 7.765, 18.19], [6.486, 4.244, 23.202], [1.999, 0.639, 19.661], [9.082, 9.5, 22.114], [2.714, 7.748, 21.818], [1.966, 4.131, 19.387], [0.951, 4.119, 17.438], [3.344, 5.885, 19.9], [3.092, 0.945, 18.006], [1.669, 3.311, 14.909], [10.276, 0.103, 14.319], [8.477, 6.017, 20.024], [8.01, 4.502, 12.31], [2.73, 10.27, 16.343], [8.213, 8.766, 12.496], [5.262, 2.018, 16.373], [8.462, 1.157, 17.751], [4.427, 1.497, 14.172], [1.127, 7.278, 14.877], [3.72, 9.947, 14.444], [7.896, 7.507, 15.097], [2.042, 5.341, 14.743], [8.369, 2.456, 20.052], [6.62, 0.389, 16.389], [1.469, 2.541, 13.068], [0.804, 5.863, 19.387], [4.251, 5.466, 14.548], [10.418, 2.621, 15.556], [4.714, 5.876, 16.328]]}, "structure_after_r2SCAN": {"cell_angstrom": [10.5, 10.5, 29.0], "elements": "O Si O O O O O O Si Si O O O Si O O O Si O O Si O O O Si Si O Si Si Si Si O O O O O O Si Si O Si O Si O O O O O Si Si O O O Si O O O Si O O Si O Si O O Si Si O O O O O Hf O O O Hf O O O O O O O O O Hf O Hf O O O O O O O Hf O O O O O Hf O Hf O O O Hf O Hf Hf Hf O O O Hf O Hf Hf O O O Hf Hf O Hf O Hf O O Hf O O O Hf O Hf Hf Hf O Hf O O O Zr Na O O Zr O O O Zr Zr O Na O O Zr O O Zr O O", "tags": "110000110001111101010001101100011000100010010101110001001001010101101000212111222211222212122122111221111212222212121111211221222122111112122111111111111111111111111", "positions_angstrom": [[0.282, 4.433, 11.975], [0.842, 1.125, 9.473], [7.84, 9.416, 5.832], [8.157, 5.403, 7.621], [1.144, 0.239, 6.078], [3.814, 4.537, 5.819], [6.414, 8.874, 10.478], [6.696, 0.917, 9.907], [5.002, 1.686, 6.354], [2.759, 5.348, 6.781], [5.724, 2.92, 5.608], [3.831, 1.011, 12.113], [4.288, 10.302, 9.773], [3.272, -0.07, 11.04], [2.596, 1.306, 15.265], [6.782, 6.592, 11.62], [7.448, 3.324, 9.129], [9.373, 5.054, 11.551], [1.737, 1.59, 8.2], [6.197, 0.461, 14.216], [8.158, 5.497, 5.993], [0.932, 2.723, 5.88], [3.029, 6.828, 6.2], [9.258, 5.008, 9.952], [9.672, 8.149, 11.972], [9.995, 9.21, 8.884], [9.905, 8.648, 10.418], [1.338, 3.253, 11.647], [6.322, 9.556, 6.398], [4.019, 7.942, 6.816], [8.679, 4.283, 8.671], [4.853, 5.513, 10.229], [9.481, 6.562, 11.999], [1.177, 5.092, 6.68], [6.14, 9.698, 8.015], [0.122, 8.522, 5.835], [0.264, 8.403, 13.127], [4.744, 5.787, 8.678], [5.435, 4.437, 6.062], [9.903, 0.354, 8.933], [6.694, 5.302, 12.599], [5.652, 0.36, 5.737], [0.051, 3.935, 6.458], [5.261, 4.432, 12.357], [9.838, 3.474, 7.853], [5.048, 2.925, 10.196], [8.956, 8.503, 7.871], [1.779, 0.185, 10.426], [3.93, 8.59, 13.188], [6.199, 2.307, 9.25], [4.578, 7.365, 8.252], [5.369, 8.294, 5.984], [9.338, 4.465, 5.504], [6.718, 8.19, 11.891], [8.583, 6.984, 5.593], [2.973, 9.179, 6.725], [0.635, 2.442, 10.409], [1.333, 9.26, 6.682], [5.412, 1.902, 7.899], [2.821, 3.92, 11.274], [9.041, 8.372, 6.249], [3.239, 8.971, 11.777], [1.845, 1.586, 6.581], [5.542, 8.441, 12.975], [5.596, 4.886, 7.625], [4.393, 4.137, 10.986], [5.868, 10.059, 9.55], [3.397, 1.702, 6.171], [3.29, 7.224, 13.792], [3.217, 5.222, 8.364], [0.969, 8.95, 8.239], [6.674, 5.241, 5.364], [6.414, 7.482, 22.89], [3.385, 3.875, 17.65], [10.37, 5.743, 23.263], [7.281, 9.157, 17.655], [7.842, 7.661, 19.206], [3.355, 2.253, 19.693], [2.312, 9.239, 23.31], [5.117, 9.231, 23.259], [2.631, 3.984, 21.486], [10.411, 3.995, 21.3], [1.429, 6.736, 16.918], [0.808, 2.217, 19.105], [2.313, 5.733, 23.304], [7.887, 0.485, 21.499], [6.413, 0.482, 22.886], [7.559, 9.236, 23.316], [10.239, 5.628, 17.238], [10.418, 0.486, 21.303], [9.253, 7.413, 17.678], [10.363, 2.246, 23.254], [2.637, 0.484, 21.495], [1.063, 8.96, 15.688], [5.168, 7.476, 21.301], [7.889, 7.489, 21.505], [5.113, 8.896, 18.489], [3.82, 3.321, 14.315], [9.036, 9.403, 19.526], [5.16, 3.981, 21.294], [2.307, 2.238, 23.305], [4.865, 9.532, 16.548], [7.536, 0.307, 19.328], [3.565, 9.436, 19.687], [7.678, 3.992, 19.23], [10.419, 7.5, 21.31], [8.866, 3.996, 17.638], [7.883, 3.99, 21.493], [3.751, 5.733, 21.777], [7.554, 2.235, 23.305], [9.001, 5.739, 21.789], [1.163, 3.988, 22.883], [9.566, 9.448, 17.189], [5.166, 0.478, 21.298], [6.129, 6.888, 18.493], [5.116, 5.727, 23.255], [4.646, 5.589, 18.006], [0.528, 0.391, 17.384], [1.978, 7.257, 18.898], [4.561, 2.204, 17.929], [5.112, 2.234, 23.252], [6.537, 9.122, 19.976], [1.143, 9.029, 18.868], [1.169, 7.489, 22.893], [1.164, 0.488, 22.888], [5.888, 3.868, 18.417], [3.752, 9.234, 21.782], [7.559, 5.732, 23.314], [8.997, 2.239, 21.78], [9.959, 6.159, 15.277], [10.369, 9.247, 23.274], [3.747, 2.235, 21.775], [5.803, 0.685, 18.445], [6.369, 5.748, 14.088], [8.592, 9.646, 15.508], [10.093, 2.224, 17.326], [3.701, 7.497, 17.914], [6.409, 3.983, 22.882], [1.859, 0.386, 19.305], [9.005, 9.239, 21.794], [2.638, 7.487, 21.498], [1.978, 3.88, 19.116], [0.925, 3.858, 17.058], [3.323, 5.613, 19.614], [3.095, 0.687, 17.757], [1.653, 3.143, 14.922], [10.267, 0.117, 14.124], [8.449, 5.757, 19.702], [8.027, 4.421, 12.257], [2.713, 10.026, 16.142], [8.171, 8.692, 12.442], [5.274, 1.778, 16.116], [8.423, 0.896, 17.448], [4.416, 1.336, 14.067], [1.101, 7.091, 14.756], [3.618, 9.781, 14.249], [7.919, 7.357, 14.938], [2.034, 5.169, 14.575], [8.368, 2.203, 19.713], [6.654, 0.114, 16.126], [1.416, 2.448, 13.024], [0.778, 5.587, 19.088], [4.19, 5.295, 14.314], [10.403, 2.216, 15.382], [4.678, 5.692, 16.085]]}, "run_times": ["melt and quench of 2 cells with the learned potential PET-MAD, 64 runs (165 atoms): 2,110 to 6,546 s each on 4 vCPUs (AMD EPYC, Intel Xeon).", "r²SCAN relaxation, 128 runs (165 atoms): 109 to 1,124 s each on 16 vCPUs (AMD EPYC, Intel Xeon).", "HSE06 single point, 4 runs (165 atoms): 453 to 757 s each on 16 vCPUs (AMD EPYC)."]}